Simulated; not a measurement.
{"formula": "Dy3CoAlS7", "space_group": "P6_3", "property": "Bader charges", "method": {"name": "r²SCAN, with Bader's analysis of the density", "program": "our DFT code", "known_error": "In our tests on ten compounds of lanthanides with 4f in the core, our DFT code's charge on the lanthanide was 0.03 to 0.08 e higher than VASP's, and no other element's differed by more."}, "notes": ["Sites are numbered by element in the order of the structure's list, and are given only where an element's atoms differ by 0.05 e or more.", "A Bader charge is not an oxidation state: in a salt it's usually smaller, and in an alloy it also counts how the atoms share the space.", "Our own script averages the atoms' charges, and gives any maximum of the density on a bond between two like atoms of a non-metal or metalloid to those atoms.", "The remaining notes are on the crystal's structure and ground state.", "Dy is calculated as trivalent, with its 4f electrons held in the core, so their moment and levels are left out. Its PAW file is pslibrary's, regenerated with an added f projector that was set by agreement with VASP.", "r²SCAN can choose the wrong magnetic order, or give one to a crystal that really has none."], "caution": "The crystal's structure or ground state is in some doubt; see the notes after the results.", "values": {"mean_charges_e": {"Dy": 1.99, "Co": 0.94, "Al": 2.36, "S": -1.32}, "charges_of_unlike_sites_e": {"S1": -1.42, "S2": -1.41, "S3": -1.21}, "mean_basin_volumes_Å3": {"Dy": 15.6, "Co": 10.5, "Al": 4.9, "S": 25.9}}, "structure": {"cell": {"a": 9.568, "c": 6.14}, "sites": [["Dy", "6c", 0.1558, 0.3776, 0], ["Co", "2a", 0, 0, 0.3279], ["Al", "2b", "1/3", "2/3", 0.4256], ["S", "2b", "1/3", "2/3", 0.7885], ["S", "6c", 0.0902, 0.5683, 0.2709], ["S", "6c", 0.1026, 0.2358, 0.5924]], "relaxed_in": "r²SCAN", "starting_structure": "a calculated one from the Materials Project"}, "ground_state": {"method": "r²SCAN", "program": "our DFT code", "energy_above_hull_meV_per_atom": 27, "magnetic_order_without_4f_moments": "antiferromagnetic", "kind_of_order_is_decided_in_this_method": false}, "notes_on_the_results": {"notes": ["The remaining notes are on the crystal's structure and ground state.", "In its magnetic order, a distortion shifts atoms by up to 0.02 Å, which is averaged out in the structure that is given.", "Without a U, the gap in r²SCAN of a compound with moments on an open d shell can be several times too narrow."]}, "run_times": {"this_property": ["Our DFT code, r²SCAN single point with Bader charges (48 atoms, 40 k-points, spin-polarised): 5.0 min on 32 vCPUs (AMD EPYC)."]}}